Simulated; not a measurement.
{"series": "Knocking Si, kicked with any ligands of its own, off bare Si(100), with buckled dimers (p(2×2)), along the normal, after a modification (6 in the cell, or 5.1 per nm²)", "what_changes": "the modifier, and with it the site", "about": "These values are gathered from the members' own records, and the series may have further members that aren't given here. A pair of members is compared in the methods that have both. The methods disagree on it if two put it in opposite orders, each by more than any stated margin, and it's otherwise too close to tell if one is within that margin. Signs are counted likewise. A percentage is null where the mean size is within the margin. Agreement between methods doesn't show that they're right.", "quantities": [{"quantity": "the least kick that takes it off, in eV", "methods_and_checks": ["Molecular dynamics in r²SCAN in VASP, on few k-points, with each threshold found to within 3%. Where surfaces are compared, each has one site, chosen for its few bonds to the host, and beside a foreign atom if any is. It needn't be the easiest site. A group's atoms all get the same velocity, and the threshold for a recoil of just one of them could be quite different. A sample was searched again in other functionals. Three thresholds in r²SCAN were checked against electron-beam damage. A threshold's largest part is the energy to free an atom, which was checked by 24 elements' cohesive energies, without zero-point or spin–orbit terms. In r²SCAN those are a mean of 0.36 eV (6%) off, and the differences between elements 0.51 eV (25%), of which 94% have the right sign. The three thresholds meet the marks that were set beforehand, but those differences miss theirs, of 20%, so a comparison between elemental solids is rough."], "members": [{"member": "added Br: SiBr from atom 66, with 3 bonds to Si", "note": "A weaker kick tears the group apart, so this doesn't show how strongly its leading atom is held. Its own record lists doubts.", "r²SCAN": 16.7}, {"member": "added Cl: SiCl from atom 67, with 3 bonds to Si", "r²SCAN": 9.04}, {"member": "added F: SiF from atom 65, with 3 bonds to Si", "note": "After a weaker kick it comes back while moving fast sideways, and might then bounce off.", "r²SCAN": 8.03}, {"member": "added H: SiH from atom 64, with 3 bonds to Si", "note": "After a weaker kick it comes back while moving fast sideways, and might then bounce off.", "r²SCAN": 9.52}, {"member": "added HBr: SiHBr from atom 69, with 2 bonds to Si", "note": "A weaker kick tears the group apart, so this doesn't show how strongly its leading atom is held. Its own record lists doubts.", "r²SCAN": 10.1}, {"member": "added HCl: SiHCl from atom 67, with 2 bonds to Si", "r²SCAN": 5.89}, {"member": "added HF: SiF₂ from atom 66, with 2 bonds to Si", "r²SCAN": 5.47}]}, {"quantity": "the frozen removal energy, in eV", "methods_and_checks": ["In VASP, on few k-points. The energy to take the kicked atoms far away with every atom frozen, theirs and the slab's, as single points on the r²SCAN structure. The slab and the free atoms are each neutral, and each the lowest that a few starting spins led to. The other methods start from r²SCAN's electronic states, and only rVV10 has long-range dispersion. Nothing relaxes, so it's more than a desorption energy. It can't be measured."], "members": [{"member": "added Br: SiBr from atom 66, with 3 bonds to Si", "note": "Its own record lists doubts.", "r²SCAN": 6.1, "r²SCAN+rVV10": 6.38, "PBEsol": 6.0, "RPBE": 5.16, "HSE06": 6.16}, {"member": "added Cl: SiCl from atom 67, with 3 bonds to Si", "r²SCAN": 6.15, "r²SCAN+rVV10": 6.39, "PBEsol": 6.04, "RPBE": 5.28, "HSE06": 6.21}, {"member": "added F: SiF from atom 65, with 3 bonds to Si", "r²SCAN": 6.16, "r²SCAN+rVV10": 6.32, "PBEsol": 6.02, "RPBE": 5.35, "HSE06": 6.23}, {"member": "added H: SiH from atom 64, with 3 bonds to Si", "r²SCAN": 6.97, "r²SCAN+rVV10": 7.13, "PBEsol": 7.03, "RPBE": 6.28, "HSE06": 7.07}, {"member": "added HBr: SiHBr from atom 69, with 2 bonds to Si", "note": "Its own record lists doubts.", "r²SCAN": 4.27, "r²SCAN+rVV10": 4.6, "PBEsol": 4.26, "RPBE": 3.37, "HSE06": 4.19}, {"member": "added HCl: SiHCl from atom 67, with 2 bonds to Si", "r²SCAN": 4.34, "r²SCAN+rVV10": 4.63, "PBEsol": 4.3, "RPBE": 3.49, "HSE06": 4.27}, {"member": "added HF: SiF₂ from atom 66, with 2 bonds to Si", "r²SCAN": 3.6, "r²SCAN+rVV10": 3.83, "PBEsol": 3.43, "RPBE": 2.77, "HSE06": 3.52}], "agreement": {"margin": 0.1, "all methods": {"on_each_member's_sign": {"agree": 7, "disagree": 0}, "on_each_pair's_order": {"agree": 17, "disagree": 0, "too_close_to_tell": 4}}, "r²SCAN+rVV10 against r²SCAN": {"on_each_member's_sign": {"agree": 7, "disagree": 0}, "on_each_pair's_order": {"agree": 17, "disagree": 0, "too_close_to_tell": 4}, "mean_difference": 0.241, "mean_absolute_difference_as_percent_of_the_mean_size": 4.5, "mean_absolute_difference_in_changes_between_members_as_percent_of_their_mean_size": 5.2}, "PBEsol against r²SCAN": {"on_each_member's_sign": {"agree": 7, "disagree": 0}, "on_each_pair's_order": {"agree": 17, "disagree": 0, "too_close_to_tell": 4}, "mean_difference": -0.0729, "mean_absolute_difference_as_percent_of_the_mean_size": 1.7, "mean_absolute_difference_in_changes_between_members_as_percent_of_their_mean_size": 6.5}, "RPBE against r²SCAN": {"on_each_member's_sign": {"agree": 7, "disagree": 0}, "on_each_pair's_order": {"agree": 17, "disagree": 0, "too_close_to_tell": 4}, "mean_difference": -0.841, "mean_absolute_difference_as_percent_of_the_mean_size": 15.7, "mean_absolute_difference_in_changes_between_members_as_percent_of_their_mean_size": 6.2}, "HSE06 against r²SCAN": {"on_each_member's_sign": {"agree": 7, "disagree": 0}, "on_each_pair's_order": {"agree": 17, "disagree": 0, "too_close_to_tell": 4}, "mean_difference": 0.00857, "mean_absolute_difference_as_percent_of_the_mean_size": 1.4, "mean_absolute_difference_in_changes_between_members_as_percent_of_their_mean_size": 6.2}}}]}